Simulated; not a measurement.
{"formula": "ScSbO3", "space_group": "R3m", "property": "piezoelectric response", "method": {"name": "r²SCAN, from the Berry phases and stresses of strained cells, the Born charges and the vibrations at Γ, at 0 K", "program": "dft", "known_error": "In our tests of r²SCAN on three crystals like wurtzite, d₃₃ was 2 to 20% from the measured one, and a soft crystal's coefficients, or those whose electrons' and atoms' parts largely cancel, can be much further off."}, "notes": ["The coefficients are the independent ones of one domain, in Voigt's notation, with x along a and y in the plane of a and b. e is for a held strain, and d for a free crystal. Both change sign in the inverted crystal.", "The values leave out spin–orbit coupling.", "The remaining notes are on the crystal's structure and ground state.", "The gap in r²SCAN is typically 20 to 30% too narrow, by our tests."], "structure": {"cell": {"a": 5.857, "c": 7.466}, "sites": [["Sc", "3a", 0, 0, 0], ["Sb", "3a", 0, 0, 0.3939], ["O", "9b", 0.182, 0.818, 0.8879]], "relaxed_in": "r²SCAN", "starting_structure": "a calculated one from the Alexandria database"}, "values": {"largest_longitudinal_e_C_per_m2": 1.58, "largest_longitudinal_d_pC_per_N": 25.1, "largest_shear_d_pC_per_N": 50.8, "size_of_hydrostatic_d_pC_per_N": 9.4, "largest_longitudinal_g_mV_m_per_N": 174, "largest_thickness_coupling_k2_percent": 17.0, "largest_shear_thickness_coupling_k2_percent": 31.5, "largest_clamped_film_e31f_C_per_m2": 1.21, "largest_harvesting_figure_GPa": 11.2, "e_C_per_m2": {"e15": -1.09, "e22": 0.5, "e31": -0.89, "e33": -0.69}, "d_pC_per_N": {"d15": -47.8, "d22": 8.6, "d31": -2.4, "d33": -4.5}, "elastic_constants_GPa": {"C11": 187, "C12": 96.6, "C13": 44.0, "C33": 105, "C44": 24.9, "C14": -5.9}}, "ground_state": {"method": "r²SCAN", "program": "dft", "energy_above_hull_meV_per_atom": 67, "magnetic_order": "none"}, "notes_on_the_results": {"notes": ["The longitudinal e is largest in size along (x, y, z) = (0.00, −0.82, 0.58), at −1.58 C/m². Of that, +0.37 comes from the electrons with the atoms held, and −1.95 from the atoms' shifts.", "A plate's most nearly longitudinal thickness vibration has a coupling k² of up to 17.0%, with the plate's normal along (x, y, z) = (0.00, −0.66, 0.75). Along it, the static permittivity with the cell held is 10.6, and the stiffness against stretching is 110 GPa. A shear thickness vibration's k² is up to 31.5%, with the normal along a. Its motion is along (x, y, z) = (0.00, 0.10, 1.00), with an e of 1.13 C/m² in size and a stiffness at zero field of 24.0 GPa. The static permittivity along that normal is 13.1.", "In a film that its substrate holds in the plane, the transverse coefficient e₃₁,f, which is the charge on its faces for a stretch in the plane, is up to 1.21 C/m² in size, with the film's normal along (x, y, z) = (0.52, 0.69, 0.50). With that normal, e₃₁,f is +1.21 C/m² for a stretch along (x, y, z) = (−0.12, −0.52, 0.84), against +0.47 for one across that. Of the +1.21, −0.45 comes from the electrons with the atoms held, and +1.66 from the atoms' shifts, to which the vibration at 523 cm⁻¹ (93% O, by kinetic energy) gives +0.99. The harvesting figure e₃₁,f²/ε is up to 11.2 GPa, with the normal along (x, y, z) = (0.47, 0.68, 0.56), where e₃₁,f is 1.19 C/m² in size and the film's relative permittivity is 14.4.", "In size, the largest longitudinal d is 25.1 pC/N, along (x, y, z) = (0.00, −0.85, 0.53). The largest voltage coefficient g of a plate with electrodes on its faces, which is d over the free crystal's permittivity, both along its normal, is 174 mV m/N, along (x, y, z) = (0.00, −0.76, 0.65). The largest shear coefficient of any cut is 50.8 pC/N in size, with the field along a, and the shear in a plane that contains the field. The hydrostatic coefficient, which is the polarisation that an equal pressure on all sides gives, is 9.4 pC/N in size. For a field along the polar axis, in whichever sense gives the larger result, the least of the three principal strain coefficients is 2.4 pC/N, so the crystal swells in every direction."]}, "run_times": {"this_property": ["r²SCAN DFPT Γ-point phonons, permittivity and Born charges with their ground state (5 atoms, 112 k-points, further k-points of its own for the field's response): 30 s on 4 vCPUs (Intel Xeon).", "r²SCAN single point with Berry-phase polarisation, 5 runs (5 atoms, 6×6×6 k-mesh): 7 to 10 s each on 4 vCPUs (Intel Xeon), summing to 45 s.", "Together these used 5.0 vCPU-minutes."]}}